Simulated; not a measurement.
{"formula": "MnPt3", "space_group": "Pm-3m", "property": "optical response and colour of a metal", "method": {"name": "r²SCAN", "program": "dft", "known_error": "In our tests on 21 metals, its reflectance near 633 nm missed the measured one by 4 percentage points in the median, but by 19 to 28 in copper, TiN and AuAl₂, and in an earlier test by 38 in VN."}, "notes": ["The spectrum is that of independent particles, without local fields or spin–orbit coupling. The free electrons' damping isn't calculated, but taken as 0.1 eV. The transitions between bands are smeared by 0.1 eV, and their lifetimes, which would smooth peaks and dips, are left out.", "A reflectance is a flat surface's at normal incidence, and the colour is that of its mirror reflection in daylight. They and ε are means over polarisations. The film is free-standing and has that mean ε, and the sunlight is AM1.5G. The sphere is far smaller than the wavelength, and a value for a range is a mean over photon energy. The dip is the lowest clear local minimum from 390 to 750 nm, and its place is only rough.", "These are the figures of the magnetic order that is given, and can change much with that order. The plasma energy and colour can be far off if the moments are false.", "The lowest plasmon is taken as the first energy at which ε₁ rises through zero with an ε₂ under 2, or under 5 if that zero is sharp.", "The remaining notes are on the crystal's structure and ground state.", "r²SCAN can give a metal moments that are too large, or that the real one lacks, and can choose the wrong order."], "caution": "The crystal's structure or ground state is in some doubt; see the notes after the results.", "values": {"unscreened_plasma_energy_of_free_electrons_eV": 6.28, "lowest_plasmon_eV": null, "interband_onset_eV": null, "reflectance_percent": {"450 nm": 63, "550 nm": 55, "633 nm": 58, "650 nm": 60}, "permittivity_at_633_nm": {"ε1": -3.6, "ε2": 22}, "dip_in_reflectance": {"wavelength_nm": 580, "reflectance_percent": 54}, "interband_ε2": {"0.5 eV": 40, "0.75 eV": 44, "1 eV": 34, "1.25 eV": 33, "1.5 eV": 26, "2 eV": 21, "3 eV": 22, "5 eV": 5.3}, "plasmonic_quality_−ε1/ε2_at_633_nm": 0.17, "colour_CIELAB": {"L*": 79, "a*": 3, "b*": -6, "C*": 7}, "sunlight_absorbed_by_an_opaque_piece_percent": 35, "daylight_through_a_10_nm_film_percent": 19, "absorption_of_a_small_sphere_in_water_um2_per_um3": {"400 to 700 nm": 10, "700 to 1350 nm": 4.5}, "mean_interband_ε2_from_800_to_2500_nm": 36}, "structure": {"cell": {"a": 3.909}, "sites": [["Mn", "1a", 0, 0, 0], ["Pt", "3c", 0, 0.5, 0.5]], "relaxed_in": "r²SCAN", "starting_structure": "a measured one from the Crystallography Open Database"}, "ground_state": {"method": "r²SCAN", "program": "dft", "energy_above_hull_meV_per_atom": 0, "magnetic_order": "ferromagnetic"}, "notes_on_the_results": {"notes": ["The mean ε₁ first rises through zero at 2.09 eV, but with an ε₂ of 21 that is too damped to count as a plasmon. The mean ε has no plasmon up to 24 eV.", "Up to 8 eV, the mean ε₂ of the transitions between bands has a local peak of 28 at 2.6 eV. It is already over 1 at 0.3 eV, the lowest energy that is looked at, so no onset is given.", "The absorption of a small sphere of it in water has no strong, clear peak between 0.5 and 5 eV, but rises to 95 μm² per μm³ by 5 eV. The sphere's plasmon needs ε₁ near −3.5 and a small ε₂.", "The remaining notes are on the crystal's structure and ground state.", "Learned potentials relaxed some other structures of this formula and put them higher, and DFT didn't calculate them, so one may still be lower."]}, "run_times": {"this_property": ["r²SCAN single point with independent-particle optics (4 atoms, 3,456 k-points, 39 empty bands, spin-polarised): 5.6 min on 4 vCPUs (AMD EPYC)."]}}